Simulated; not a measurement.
{"title": "Dissociative adsorption, on bare α-quartz SiO₂(0001), closed by siloxane bridges: MeOH dissociates at a bond to H", "sort": "dissociative adsorption", "process": "Steps of this sort occur in chemical vapour and atomic layer deposition. These molecules and this surface are one of many combinations that were calculated for comparison, and need not be a working process.", "equation": "MeOH → OMe* + H*", "notation": "A star marks what is bound to the surface.", "surface": "bare α-quartz SiO₂(0001), closed by siloxane bridges", "molecules": ["MeOH, methanol"], "series": [{"series": "on several surfaces: MeOH dissociates at a bond to H", "what_changes": "the surface", "here": "bare α-quartz SiO₂(0001), closed by siloxane bridges"}, {"series": "on bare α-quartz SiO₂(0001), closed by siloxane bridges: HY dissociates at a bond to H", "what_changes": "the molecule HY", "here": "MeOH"}], "method": {"slab": "The slab was cut from the bulk crystal, with five planes of Si. Its lowest layers are held at the bulk's places, and their cut bonds are capped with OH. Its top was annealed with the learned potential PET-MAD-S 1.6, and r²SCAN+rVV10 then chose among several forms. The cell has r²SCAN+rVV10's own lattice constants. Its highest filled level lies at its back. For this record DFT relaxed all but the 56 held atoms of the slab's 126 (Si₃₅H₁₄O₇₇), in a periodic cell of 12.88 by 12.88 Å at 120° (1.44 nm²) that is 25 Å high. Any DFT that went into making the slab beforehand, as for its lattice constants, was done in our DFT code, another plane-wave PAW code.", "dft": "Plane-wave PAW DFT in VASP 6.6.1, with a cutoff of 500 eV, the Γ point alone, Gaussian smearing of 0.01 eV and a dipole correction. Each gas is one molecule in a box, at the same cutoff. The PAW datasets are VASP's C_GW_new, H_GW, O_GW_new and Si, whose projectors are applied in real space on slabs. Structures were converged on r²SCAN+rVV10's own forces, to 0.03 eV/Å unless a doubt says otherwise, by our optimiser, in which a learned potential only chooses the next point. Each energy is then a single point from a fresh start, with its total moment held at a whole number. Where a closed shell on a slab had orbitals that polarise easily, or a narrow gap, a start with opposed moments was tried too, and a triplet if that won, if the gap was narrow or, in r²SCAN+rVV10, if one atom had filled and empty levels close together. A molecule with a small gap was tried at other total moments. Other methods began from r²SCAN+rVV10's moments, and on a slab kept an open shell's total. The lowest state is given, and that search can miss a lower one. The values in HSE06-D3(BJ), rev-vdW-DF2 and RPBE are such single points on r²SCAN+rVV10's structures, and not those methods' own minima or saddles. RPBE has no dispersion term, so can put a state that dispersion binds, as it does a large adsorbed molecule, far too high. Short launches in RPBE start each run, seed its spins, and print the charges of r²SCAN+rVV10's orbitals, which they then hold still. Their energies and forces, of which VASP can warn, aren't used.", "search": "Paths were searched with the potential PET-MAD (PET-MAD-S 1.6, learned from r²SCAN without spin), with D3(BJ) added. From 2 choices of reacting atoms it relaxed 211 poses with the bonds half made, tried to climb from 30 of them to saddles, and drove the bonds from 52 other starts, and found 72 paths, repeats included. A second learned potential made 82 further searches for saddles and relaxed 200 poses of the adsorbed gas. 5 of the lowest paths were then tried in DFT. The record gives one that runs downhill from the gas if there is one, and otherwise the lowest, preferring those without side reactions. Each saddle has a negative curvature in DFT, and was followed down on both sides. A lower path, or another reaction altogether, may exist. Any barrier between the gas and the path's start wasn't searched for in DFT.", "clusters": "A value “on a cluster” is the slab's in HSE06-D3(BJ), plus the named method's less HSE06-D3(BJ)'s on CH10O5Si2, which is cut from each structure around the reacting atoms, with H on its 6 cut bonds. A gas is its own cluster. Those runs are PySCF's, all-electron and scalar-relativistic (X2C), with density fitting and no counterpoise correction. The functionals are in x2c-TZVPPall with added diffuse functions, and the VV10 and rVV10 terms are evaluated on densities that were converged without them. CCSD(T) is on restricted Hartree–Fock orbitals in x2c-TZVPPall, with a frozen core, and without the empty natural orbitals that MP2 and HSE06 hardly fill. MP2 adds those orbitals and the step to x2c-QZVPPall with diffuse functions, without extrapolating. Whatever the cluster leaves out, such as most of a molecule's binding by dispersion, stays the hybrid's. In six other cases, ωB97M-V's values on a cluster lay a mean 0.07 eV (6%) from its values on the whole slab in our DFT code, mostly binding more, and 0.19 eV (25%) for one adsorption.", "zero_point_terms": "They are harmonic, from the vibrations of 12 atoms at and around the reacting bonds, with all the others held. Each is for r²SCAN+rVV10's own states, and needn't suit a method whose value is between others. DFT's are from central differences of 0.03 Å, which soften the turning of an X–H, so that a free H₂'s or HF's reads up to about 200i cm⁻¹. "}, "known_errors": ["This sort of step missed our check against measurements. Against 2 measured activation energies of water's and methanol's sticking on Si(001), with zero-point terms added, r²SCAN+rVV10 was off by 0.45 eV on average (123% of their mean size), and too low in each. On the same structures the error was 0.27 eV (74%) in HSE06-D3(BJ), 0.33 eV (92%) in rev-vdW-DF2, 0.15 eV (40%) in RPBE. An apparent activation energy of sticking is only a rough measure of the saddle's energy from the gas. No precursor was checked. These checks, and any counts of repeated searches, are from calculations in our DFT code, another code. On our DFT code's structures for 81 cases, VASP's barriers and energies differed from that code's by a mean 0.016 eV in r²SCAN+rVV10 (1.4% of their mean size), by 0.009 eV or less in HSE06-D3(BJ) and RPBE (under 1%), and by 0.031 eV in rev-vdW-DF2 (3%). In the 38 quickest of 64 cases that were repeated whole, r²SCAN+rVV10's values differed by a median 0.013 eV (1%). But three of those searches ended with another path or site, and had values up to fourfold, or 1.5 eV, apart.", "In 97 random steps of this kind, searched with one potential, a second search with twice the tries found a path more than 0.1 eV lower, or one with no barrier, in 16, where barriers averaged 0.9 eV. Three slower ones hadn't ended, and neither search can find a mechanism that wasn't among its routes.", "In our DFT code, a finer k-mesh moved barriers and reaction energies by under 0.01 eV on average (under 1%), and by 0.17 eV at most.", "Energies are electronic ones, extrapolated to no smearing, with no zero-point, thermal or entropy terms and no spin–orbit coupling. They hold for this slab and coverage, and the slab's size wasn't varied for this case."], "doubts": ["This face is a dense and perfect network, which holds both Si atoms of an opened bridge close together. So a high energy here is probably mostly strain, and says little about an amorphous film's siloxane bridges.", "Some of these results are doubtful; see the notes after them."], "reacting_bonds": {"site_and_mechanism": "with the molecule's H brought to an O atom bonded to two Si, and its O to a Si atom bonded to four O, across the bond between those", "bonds_to_form": ["H132–O76", "O128–Si69"], "bonds_to_break": ["H132–O128", "O76–Si69"]}, "outcome": "One saddle was found on the path. After that the atoms had to be dragged into the product's bonding, and fell out of it when they were let go, so the path's end is no minimum.", "values": [{"quantity": "barrier, for a part of the step", "definition": "The energy of the saddle less that of the path's start.", "eV": {"r²SCAN+rVV10": 1.67, "CCSD(T) on a cluster": 1.84, "HSE06-D3(BJ)": 1.78, "rev-vdW-DF2": 1.59, "RPBE": 2.16, "ωB97M-V on a cluster": 1.73}, "agreement": "The slab's 3 methods with dispersion span 0.19 eV, or 11% of r²SCAN+rVV10's value.", "zero_point_term_to_add_eV": {"r²SCAN+rVV10": 0.03}}, {"quantity": "saddle's energy from the gas, for a part of the step", "definition": "The energy of the saddle less that of the reactants apart. It's negative where the saddle lies below the gas's level.", "eV": {"r²SCAN+rVV10": 1.42, "CCSD(T) on a cluster": 1.59, "HSE06-D3(BJ)": 1.55, "rev-vdW-DF2": 1.36, "RPBE": 2.23, "ωB97M-V on a cluster": 1.46}, "agreement": "The slab's 3 methods with dispersion agree on the sign, and span 0.19 eV, or 13% of r²SCAN+rVV10's value. RPBE, without dispersion, has the same sign as r²SCAN+rVV10.", "zero_point_term_to_add_eV": {"r²SCAN+rVV10": 0.05}}, {"quantity": "adsorption energy", "definition": "The energy of the path's start less that of the reactants apart. It's negative where the gas binds, before it reacts. Only places near the reacting sites were searched.", "eV": {"r²SCAN+rVV10": -0.26, "CCSD(T) on a cluster": -0.25, "HSE06-D3(BJ)": -0.23, "rev-vdW-DF2": -0.23, "RPBE": 0.07, "ωB97M-V on a cluster": -0.27}, "agreement": "The slab's 3 methods with dispersion agree on the sign, and span 0.03 eV, or 12% of r²SCAN+rVV10's value. RPBE, without dispersion, has the opposite sign to r²SCAN+rVV10.", "zero_point_term_to_add_eV": {"r²SCAN+rVV10": 0.03}}, {"quantity": "reaction energy to the lowest product found", "definition": "The same equation's energy, to the lowest product of a separate search over sites and conformers, which was built by rule and relaxed by DFT. No path to that product was calculated. This case's series take this value. Its route or site, before it relaxed: with the molecule's O on a top Si that has turned outwards, and its H on the O that lay beneath that Si. In it O56 is bonded to H132 and Si49; Si91 is bonded to O128, O84, O126 and O76; O128 is bonded to C127 and Si91; H132 is bonded to O56.", "eV": {"r²SCAN+rVV10": -1.09, "HSE06-D3(BJ)": -1.01, "rev-vdW-DF2": -1.09, "RPBE": -0.74}, "agreement": "The slab's 3 methods with dispersion agree on the sign, and span 0.08 eV, or 7% of r²SCAN+rVV10's value. RPBE, without dispersion, has the same sign as r²SCAN+rVV10."}], "notes": ["Where two minima follow each other on the path, the saddle between them wasn't located. They can differ in conformation or in bonding.", "No rate is given, since the barrier or the vibrations that were calculated don't support one.", "HSE06-D3(BJ)'s exact exchange is on VASP's coarser grid (PRECFOCK = Fast). "], "states": {"about": "All of these are r²SCAN+rVV10's, unless a key names another method. An atom's number is its place in the cell, and a bonded neighbour is any atom within about 1.3 times the sum of the covalent radii, which at a saddle can be a mere contact. Energies count from the surface before the step, with any arriving gas far away. An imaginary wavenumber is from DFT's curvature along a direction that the optimiser's model gave, so its size is roughly a lower limit. Stiff vibrations are the harmonic ones above 1300 cm⁻¹, of the atoms around the reacting bonds alone. A slab's gap and edges are those of the whole thin slab at its k-points, surface states and underside included, so they aren't the material's own. Where a molecule has no bound empty level, its LUMO is a state of its box. The dipole is the whole cell's, and is positive where its positive end is on top. Bader's charges are from VASP's smooth valence density, in basins that critic2 found, and in tests lay up to 0.23 e from those of our DFT code (about 6% of Si's, and 10% of H's). ", "in_order": [{"state": "the surface before the step", "is": "a minimum", "lengths_Å": {"O76–Si69": 1.6}, "bonded_neighbours_Å": {"Si69": "O76 1.60, O125 1.61, O81 1.61, O60 1.62", "O76": "Si69 1.60, Si91 1.61"}, "bader_charges_e": {"Si69": 3.24, "O76": -1.62}, "gap_eV": {"r²SCAN+rVV10": 6.52, "HSE06-D3(BJ)": 7.71}, "band_edges_from_the_vacuum_eV": {"r²SCAN+rVV10": {"highest_filled": -8.78, "lowest_empty": -2.26}, "HSE06-D3(BJ)": {"highest_filled": -9.71, "lowest_empty": -2.0}}, "dipole_e_Å": -0.36}, {"state": "the arriving gas", "is": "a molecule of CH₄O", "lengths_Å": {"H132–O128": 0.96}, "stiff_vibrations_per_cm": [1370, 1464, 1486, 1502, 2982, 3036, 3113, 3803], "bonded_neighbours_Å": {"O128": "H132 0.96, C127 1.42", "H132": "O128 0.96"}, "bader_charges_e": {"O128": -1.17, "H132": 0.61}, "homo_lumo_gap_eV": {"r²SCAN+rVV10": 6.37, "HSE06-D3(BJ)": 7.05}}, {"state": "the path's start", "is": "a minimum", "energy_eV": -0.26, "lengths_Å": {"H132–O76": 2.75, "O128–Si69": 2.89, "H132–O128": 0.96, "O76–Si69": 1.6}, "stiff_vibrations_per_cm": [1363, 1462, 1484, 1495, 2992, 3054, 3116, 3787], "bonded_neighbours_Å": {"Si69": "O76 1.60, O81 1.61, O125 1.61, O60 1.63", "O76": "Si69 1.60, Si91 1.60", "O128": "H132 0.96, C127 1.42", "H132": "O128 0.96"}, "bader_charges_e": {"Si69": 3.24, "O76": -1.62, "O128": -1.18, "H132": 0.63, "sum over the atoms from the gas": 0.01}, "gap_eV": {"r²SCAN+rVV10": 4.85, "HSE06-D3(BJ)": 6.04}, "dipole_e_Å": -0.15}, {"state": "intermediate 1", "is": "a minimum", "energy_eV": 1.35, "lengths_Å": {"H132–O76": 1.01, "O128–Si69": 1.73, "H132–O128": 1.65, "O76–Si69": 1.84}}, {"state": "the saddle", "is": "a saddle", "energy_eV": 1.42, "lengths_Å": {"H132–O76": 0.98, "O128–Si69": 1.69, "H132–O128": 2.16, "O76–Si69": 2.0}, "angles_deg": {"O128–H132–O76": 82, "Si69–O76–H132": 103, "H132–O128–Si69": 77, "O76–Si69–O128": 74}, "stiff_vibrations_per_cm": [1464, 1484, 1487, 3019, 3099, 3111, 3557], "bonded_neighbours_Å": {"Si69": "O125 1.63, O81 1.63, O128 1.69, O60 1.70, O76 2.00", "O76": "H132 0.98, Si91 1.70, Si69 2.00", "O128": "C127 1.43, Si69 1.69", "H132": "O76 0.98"}, "bader_charges_e": {"Si69": 3.23, "O76": -1.5, "O128": -1.38, "H132": 0.68, "sum over the atoms from the gas": -0.09}, "gap_eV": {"r²SCAN+rVV10": 5.51, "HSE06-D3(BJ)": 6.64}, "dipole_e_Å": -0.09}, {"state": "intermediate 2", "is": "a minimum", "energy_eV": 1.19, "lengths_Å": {"H132–O76": 0.98, "O128–Si69": 1.8, "H132–O128": 2.28, "O76–Si69": 1.89}, "other_bonds_since_the_reactants": "Si91–O128 formed"}, {"state": "the path's end", "is": "no minimum, but the point to which the atoms were dragged", "energy_eV": 1.41, "lengths_Å": {"H132–O76": 0.97, "O128–Si69": 1.71, "H132–O128": 2.3, "O76–Si69": 2.4}, "other_bonds_since_the_reactants": "Si91–O128 formed"}]}, "structures": {"about": "Positions in Å of the reacting groups and the atoms that hold them, with the vacuum along +z. The slab is periodic in its plane, so two bonded atoms may be printed a cell apart. The minima and saddles are r²SCAN+rVV10's.", "the path's start": "O60 6.77 5.02 11.71; Si69 6.90 5.10 13.34; O76 7.98 6.25 13.65; O81 5.44 5.39 13.94; Si91 7.87 7.81 13.27; O125 7.42 3.66 13.84; C127 6.81 4.26 16.97; O128 7.31 5.34 16.19; H129 7.18 3.29 16.61; H130 7.06 4.37 18.03; H131 5.73 4.27 16.87; H132 8.27 5.33 16.22", "the saddle": "O60 6.61 5.19 11.91; Si69 6.81 5.20 13.60; O76 8.48 6.15 13.02; O81 5.23 5.29 13.99; Si91 7.97 7.78 13.12; O125 7.38 3.70 13.87; C127 6.48 6.36 16.08; O128 7.30 6.12 14.94; H129 6.13 5.42 16.51; H130 7.10 6.88 16.81; H131 5.62 6.98 15.82; H132 9.10 5.97 13.75"}, "notes_on_the_results": {"doubts": ["H132–O128 parted between the path's start and intermediate 1, where no saddle was located, so the saddles given are those of other parts of the step.", "Intermediate 1 lies 1.60 eV above the path's start. No path up to it was converged, so a higher saddle may lie there.", "At the saddle none of the step's own bonds is clearly forming or breaking: each is either well beyond a bond's length or little changed by the unstable mode, in which H130 moves most. So it's either a very loose saddle or that of another motion on the way, such as a group's turning. Values that rest on it are this path's, and a better path may lie lower.", "The path cuts one of the face's top bridges. The Si–O bond beneath a top Si was only tried as a product, with no path to it."]}, "run_times": ["search for the step's paths with the learned potential PET-MAD and D3(BJ) (132 atoms): 13,368 s on 16 vCPUs (AMD EPYC).", "first guesses at the step's saddles with the learned potential PET-MAD and D3(BJ) (132 atoms): 362 s on 16 vCPUs (Intel Xeon).", "searches for saddles and their ends with a learned potential, and not DFT, 2 runs (132 atoms): 16 to 200 s each on one shared H100.", "relaxations with a learned potential, and not DFT, 2 runs (132 atoms): 38 to 53 s each on one shared H100.", "checks of the proposed structures with the learned potential PET-MAD and D3(BJ), 2 runs (132 atoms): 32 to 39 s each on 8 vCPUs (AMD EPYC).", "search for the lowest product with the learned potential PET-MAD and D3(BJ) (132 atoms): 554 s on 16 vCPUs (AMD EPYC).", "single points of a molecule or a capped cluster in HSE06-D3(BJ), ωB97M-V, r²SCAN+rVV10, in a triple-zeta basis, in PySCF, 4 runs (6 to 18 atoms): 22 to 118 s each on 8 vCPUs (AMD EPYC, Intel Xeon).", "CCSD(T) of a molecule or a capped cluster in a triple-zeta basis, with MP2 in a quadruple-zeta one, in PySCF, 2 runs (6 to 12 atoms): 11 to 103 s each on 8 vCPUs (AMD EPYC, Intel Xeon).", "CCSD(T) of a molecule or a capped cluster in a triple-zeta basis, with MP2 in a quadruple-zeta one, in PySCF, 2 runs (18 atoms): 368 to 371 s each on 16 vCPUs (Intel Xeon)."]}